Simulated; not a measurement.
{"formula": "Ag15Nb2V3S20", "space_group": "P-42m", "property": "relaxed structure and formation energy", "method": {"name": "r²SCAN+rVV10", "program": "dft"}, "notes": ["A learned potential took the relaxation's first steps, and DFT finished it. No distortion of lower symmetry was looked for, except any that an order of spins or orbitals brings, so the crystal may be unstable against one.", "The hull is built from a list of measured and predicted phases of these elements, in the same method. Most of those were relaxed by a learned potential and then loosely by DFT, which in a few left the potential's cell as it was.", "In our tests the cohesive energies of 22 transition metals missed by 0.4 eV per atom on average, and a compound carries its elements' errors in proportion.", "A label such as Ag1 counts that element's sites, in the structure's order.", "The formation energy is relative to fcc Ag, bcc Nb, bcc V and orthorhombic S₈.", "Our list of phases has no other structure of this formula, so none was compared.", "r²SCAN+rVV10 puts Cu's and Ag's filled d levels too high, so such a compound's gap is typically 0.6 to 1.1 eV too narrow, and can close."], "caution": "Some of these results are doubtful; see the notes after them.", "values": {"formation_energy_eV_per_atom": -0.45, "energy_above_hull_meV_per_atom": 51, "cohesive_energy_eV_per_atom": 3.89, "band_gap_eV": 0.91, "density_g_per_cm3": 4.1, "volume_Å3_per_atom": 26.31, "magnetic_order": "none", "dimensions_of_bonding": 3, "is_polar": false, "nearest_neighbours_Å": {"V–S": 2.24, "Nb–S": 2.34, "Ag–S": 2.48}, "neighbours": {"Ag1 and Ag5": "4 S at 2.51 to 2.52 Å and 2 Nb at 2.98 to 3.00 Å [AgS₄ tetrahedron, angles 99 to 115°]", "Ag2, Ag4 and Ag6": "4 S at 2.48 Å and 2 V at 2.95 to 2.98 Å [AgS₄ tetrahedron, angles 95 to 118°]", "Ag3": "4 S (2 at 2.48 and 2 at 2.52 Å), 1 V at 2.96 Å and 1 Nb at 2.99 Å [AgS₄ tetrahedron, angles 95 to 116°]", "Nb": "4 S at 2.34 Å and 6 Ag (4 at 2.98, 1 at 2.99 and 1 at 3.00 Å) [NbS₄ tetrahedron]", "V1 and V2": "4 S at 2.24 Å and 6 Ag at 2.95 to 2.98 Å [VS₄ tetrahedron]", "S1, S2 and S3": "1 V at 2.24 Å and 3 Ag at 2.48 Å", "S4 and S5": "1 Nb at 2.34 Å and 3 Ag at 2.51 to 2.52 Å"}, "lowest_mixture_of_other_formulas": [{"formula": "Ag3VS4", "space_group": "Pmn2_1", "share_of_atoms": 0.6, "formation_energy_eV_per_atom": -0.471, "structure_is_from": "our own calculations"}, {"formula": "AgNbS3", "space_group": "Cmcm", "share_of_atoms": 0.25, "formation_energy_eV_per_atom": -0.812, "structure_is_by_analogy": true}, {"formula": "Ag2S", "space_group": "P2_1/c", "share_of_atoms": 0.15, "formation_energy_eV_per_atom": -0.107, "structure_is_from": "the Materials Project"}], "energy_above_that_mixture_meV_per_atom": 51}, "structure": {"cell": {"a": 5.951, "c": 29.722}, "sites": [["Ag", "1a", 0, 0, 0], ["Ag", "2f", 0.5, 0, 0.5], ["Ag", "2g", 0, 0, 0.2016], ["Ag", "2g", 0, 0, 0.4006], ["Ag", "4m", 0, 0.5, 0.1009], ["Ag", "4m", 0, 0.5, 0.3012], ["Nb", "2g", 0, 0, 0.101], ["V", "1c", 0, 0, 0.5], ["V", "2g", 0, 0, 0.3013], ["S", "4n", 0.2173, 0.2173, 0.2579], ["S", "4n", 0.2175, 0.2175, 0.4567], ["S", "4n", 0.2175, 0.2175, 0.6555], ["S", "4n", 0.2269, 0.2269, 0.0552], ["S", "4n", 0.2272, 0.2272, 0.8534]], "relaxed_in": "r²SCAN+rVV10", "before_relaxation": {"source": "a guess, made by putting other elements into another crystal's structure, and relaxing or resizing it with learned potentials", "space_group": "P-42m", "cell": {"a": 6.039, "c": 30.173}, "sites": [["Ag", "1a", 0, 0, 0], ["Ag", "2f", 0.5, 0, 0.5], ["Ag", "2g", 0, 0, 0.2014], ["Ag", "2g", 0, 0, 0.4005], ["Ag", "4m", 0, 0.5, 0.1007], ["Ag", "4m", 0, 0.5, 0.301], ["Nb", "2g", 0, 0, 0.1009], ["V", "1c", 0, 0, 0.5], ["V", "2g", 0, 0, 0.301], ["S", "4n", 0.2132, 0.2132, 0.2584], ["S", "4n", 0.2131, 0.2131, 0.4575], ["S", "4n", 0.213, 0.213, 0.6566], ["S", "4n", 0.2235, 0.2235, 0.0558], ["S", "4n", 0.2237, 0.2237, 0.8543]]}}, "notes_on_the_results": {"notes": ["Through their 4 S, Ag1 and Ag5 each share edges with 2 Nb, and corners with 8 Ag (Ag–S–Ag 114°). Through their 4 S, Ag2, Ag4 and Ag6 each share edges with 2 V, and corners with 8 Ag (Ag–S–Ag 115 to 116°). Through its 4 S, Ag3 shares edges with 1 Nb and 1 V, and corners with 8 Ag (Ag–S–Ag 114 to 116°). Through its 4 S, Nb shares edges with 6 Ag. Through its 4 S, each V shares edges with 6 Ag.", "The relaxed crystal is itself among the listed phases, one built by analogy with a form of Cu₁₅Nb₂V₃S₂₀.", "No moments survive from a start with parallel spins.", "Whether the band gap is direct is left open, since the calculated cell is nearly 5 copies of a smaller one, whose bands it folds together."], "on_the_method": {"known_error": "On compounds with a large volume per atom in our tests, it missed measured formation enthalpies by 0.06 eV per atom and volumes by 1.7% on average. Its competing phases and elements may have used any of our builds. Put on one zero, their energies agreed within 0.13 meV per atom in nine of ten, but about one magnetic run in fifty ended in another state."}}, "run_times": {"relaxation_and_ground_state": ["The learned potential PET-OMat, first guess at the structure, which DFT may not use (40 atoms): 10 s on 4 vCPUs (AMD EPYC).", "r²SCAN+rVV10 single point, 2 runs (40 atoms): 19 s (50 k-points) and 25 s (16 k-points, spin-polarised) on 16 vCPUs (AMD EPYC).", "r²SCAN+rVV10 relaxation (40 atoms, 25 k-points, 5 steps): 36 s on 16 vCPUs (Intel Xeon).", "r²SCAN+rVV10 single point with band energies, 2 runs (40 atoms, 32 k-points): 33 s (bands at 17 k-points) and 56 s (bands at 38 k-points) on 16 vCPUs (AMD EPYC).", "Together these used 46 vCPU-minutes."]}}